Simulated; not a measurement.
{"material": "amorphous Ge₁₇Se₅₅Te₂₈", "nominal_atomic_percent": {"Ge": 17.0, "Se": 55.0, "Te": 28.0}, "how_its_cells_were_made": "A learned potential (a NEP) cooled 6 melts of about 100 atoms (starting temperature 1200 K) at 0.7 K/ps, under 0.3 GPa, and another, PET-MAD, annealed them. VASP, in r²SCAN+rVV10 without spin, then relaxed each glass's atoms and volume at 0 K. The melts were cooled under a load, which was chosen to bring six trial glasses near their measured densities. So fast a quench leaves more disorder than a real glass has, and the composition may really crystallise or unmix.", "cell": "Number 1 of 6. One cell's values scatter about the glass's.", "atoms_in_the_cell": {"Ge": 17, "Se": 55, "Te": 28}, "structure": {"method": "A learned potential's quench, last relaxed in r²SCAN+rVV10 by our DFT code.", "cubic_cell_side_angstrom": 14.87, "positions_angstrom": {"Ge": [[5.54, 13.78, 13.47], [0.45, 11.54, 1.87], [5.28, 13.76, 6.84], [9.63, 10.26, 11.07], [8.35, 6.76, 1.38], [14.61, 12.61, 11.1], [8.89, 3.68, 14.55], [12.33, 9.84, 12.48], [13.65, 6.3, 12.16], [5.41, 2.42, 13.6], [14.04, 8.5, 3.11], [9.44, 13.53, 2.42], [9.87, 5.03, 7.36], [8.41, 6.26, 4.92], [10.44, 1.02, 0.05], [6.15, 10.55, 11.61], [7.05, 12.6, 4.11]], "Se": [[7.71, 8.81, 11.05], [7.62, 14.77, 3.32], [8.76, 11.35, 3.05], [13.14, 13.06, 9.28], [4.84, 11.87, 3.71], [4.66, 0.19, 4.89], [9.4, 2.44, 1.65], [9.53, 7.54, 3.29], [4.3, 9.45, 12.7], [9.73, 2.16, 12.93], [0.33, 5.06, 13.5], [4.33, 14.42, 11.6], [11.62, 14.19, 3.1], [2.21, 3.38, 5.01], [13.52, 6.54, 1.9], [13.51, 2.02, 9.32], [11.44, 14.21, 5.46], [3.85, 4.99, 9.31], [3.55, 9.28, 6.71], [9.16, 4.03, 5.28], [9.12, 3.91, 9.32], [12.25, 5.13, 7.36], [6.6, 5.25, 2.1], [13.16, 10.5, 2.06], [11.63, 1.58, 5.98], [13.57, 11.82, 13.06], [5.64, 4.95, 10.78], [4.91, 5.37, 7.15], [8.83, 7.17, 7.07], [0.09, 10.61, 7.73], [13.35, 8.11, 13.7], [6.54, 0.67, 14.71], [0.68, 13.47, 0.44], [7.18, 12.37, 6.47], [6.1, 0.26, 8.59], [9.23, 12.2, 9.73], [12.79, 0.75, 0.11], [4.51, 12.49, 0.35], [11.96, 4.62, 12.1], [1.33, 8.66, 7.29], [3.13, 2.61, 14.16], [0.72, 14.71, 11.8], [13.06, 8.25, 5.26], [6.67, 4.42, 14.03], [7.65, 8.7, 0.23], [1.56, 11.21, 10.47], [6.13, 6.21, 4.25], [9.98, 5.77, 14.79], [10.21, 10.45, 13.35], [1.54, 8.67, 3.34], [5.46, 11.37, 9.51], [9.7, 13.64, 0.05], [11.67, 9.3, 10.27], [7.23, 12.1, 13.06], [3.25, 12.89, 7.77]], "Te": [[1.92, 7.89, 11.17], [0.62, 3.56, 9.09], [14.76, 0.92, 3.38], [7.45, 1.83, 7.09], [1.89, 9.57, 0.94], [13.9, 11.31, 5.53], [12.37, 5.74, 4.88], [2.89, 14.1, 1.49], [2.74, 1.8, 8.58], [11.05, 13.74, 10.58], [14.53, 7.03, 9.85], [1.23, 12.41, 4.24], [0.39, 5.1, 3.32], [13.56, 1.36, 11.81], [3.41, 3.05, 1.8], [5.31, 8.99, 8.49], [2.76, 5.69, 1.9], [9.8, 5.57, 11.12], [1.62, 14.73, 6.95], [2.69, 5.7, 5.93], [5.13, 2.58, 5.75], [5.24, 2.1, 11.06], [13.85, 2.75, 1.48], [2.7, 11.43, 12.87], [2.59, 5.45, 12.29], [14.21, 2.13, 5.77], [5.51, 9.38, 3.87], [5.31, 8.89, 1.2]]}}, "density": {"method": "The volume that VASP's r²SCAN+rVV10 gave after the learned potential's quench.", "known_error": "It was about 4% under the measured density in 32 chalcogenide glasses and films.", "g_per_cm3": 4.62}, "thermal_conductivity": {"method": "Calculated by the harmonic theory of Allen and Feldman, in r²SCAN+rVV10 without spin, by our plane-wave PAW DFT code. That relaxed the cell's atoms again at its volume, to 0.003 eV/Å, and found its force constants by perturbation theory, at 300 eV and Γ. They were interpolated to 4×4×4 wavevectors. The long-ranged forces of the Born charges are left out in this cell, where the filled and empty levels at that k-point, which may be a defect's, lie within 0.5 eV, and the levels there are smeared by 0.05 eV. A mode's diffusivity sums its couplings to the others by the heat flux, and we gave that sum's delta function a Gaussian's standard deviation of 0.34 meV, which is four spacings of the lower half of the modes. The modes have Bose–Einstein statistics, and the structure is frozen at every temperature. Anharmonicity, the long free paths of sound waves, any electrons' heat and a film's interfaces are left out.", "known_error": "It usually reads low, and it failed its check on changes. For about 35 chalcogenide glasses and films at room temperature, it gave a median of about 0.75 of the measured value, and 0.6 to 1.15 for eight in ten. Most bulk selenides read about 0.7, as did Ge₂Sb₂Te₅, the best-measured film, while one laboratory's films and two Te-rich glasses mostly read high. It followed the changes among bulk Ge–Ga–Se glasses, but among like tellurides it did worse than assuming none. Other temperatures are unchecked, and many such glasses soften or crystallise below 600 K.", "at_300_k_w_per_m_k": 0.119, "along_x_y_and_z_at_300_k_w_per_m_k": [0.131, 0.117, 0.109], "by_temperature_w_per_m_k": {"100 K": 0.112, "150 K": 0.116, "200 K": 0.118, "250 K": 0.118, "300 K": 0.119, "400 K": 0.119, "500 K": 0.12, "600 K": 0.12}}, "run_times": ["r²SCAN+rVV10 relaxation, perturbation theory and Allen–Feldman sums in our DFT code (100 atoms): 2,331 s on 16 vCPUs (AMD EPYC)."]}